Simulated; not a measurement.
{"formula": "Dy2O2S", "space_group": "P-3m1", "property": "Bader charges", "method": {"name": "r²SCAN, with Bader's analysis of the density", "program": "our DFT code", "known_error": "In our tests on ten compounds of lanthanides with 4f in the core, our DFT code's charge on the lanthanide was 0.03 to 0.08 e higher than VASP's, and no other element's differed by more."}, "notes": ["A Bader charge is not an oxidation state: in a salt it's usually smaller, and in an alloy it also counts how the atoms share the space.", "Our own script averages the atoms' charges, and gives any maximum of the density on a bond between two like atoms of a non-metal or metalloid to those atoms.", "The remaining notes are on the crystal's structure and ground state.", "Dy is calculated as trivalent, with its 4f electrons held in the core, so their moment and levels are left out. Its PAW file is pslibrary's, regenerated with an added f projector that was set by agreement with VASP.", "The gap in r²SCAN is usually too narrow, but the 4f levels that are left out, above all Pr's and Tb's, can really lie inside a wide gap, and make the real one narrower still."], "caution": "The crystal's structure or ground state is in some doubt; see the notes after the results.", "structure": {"cell": {"a": 3.786, "c": 6.583}, "sites": [["Dy", "2d", "1/3", "2/3", 0.283], ["O", "2d", "1/3", "2/3", 0.6289], ["S", "1a", 0, 0, 0]], "relaxed_in": "r²SCAN", "starting_structure": "a calculated one from the Materials Project"}, "values": {"mean_charges_e": {"Dy": 2.11, "O": -1.41, "S": -1.4}, "mean_basin_volumes_Å3": {"Dy": 14.0, "O": 13.8, "S": 26.1}}, "ground_state": {"method": "r²SCAN", "program": "our DFT code", "energy_above_hull_meV_per_atom": 0, "magnetic_order_without_4f_moments": "none"}, "notes_on_the_results": {"notes": ["The remaining notes are on the crystal's structure and ground state.", "Learned potentials relaxed some other structures of this formula and put them higher, and DFT didn't calculate them, so one may still be lower."]}, "run_times": {"this_property": ["Our DFT code, r²SCAN single point with Bader charges (5 atoms, 576 k-points): 7 s on 4 vCPUs (AMD EPYC)."]}}